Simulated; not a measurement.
{"material": "perovskite CaTiO₃, as a (110) film at −2% biaxial strain", "wanted": "its permittivity, soft modes and gap, as a capacitor's dielectric", "series": ["perovskite ATiO₃, as a (110) film at −2% biaxial strain: A changes", "perovskite CaTiO₃, as a (hkl) film at −2% biaxial strain: the film's plane changes", "perovskite CaTiO₃, as a (110) film under biaxial strain: the strain changes", "perovskite CaMO₃, as a (110) film at −2% biaxial strain: M changes"], "method": "Plane-wave PAW DFT in VASP 6.6.1 (a patched build, r10), at 0 K and without spin, in a neutral periodic cell, Ca₄Ti₄O₁₂. It has a cutoff of 600 eV, mostly the GW potentials, a correction for Pulay stress, and 16 k-points, moved a quarter of a step off Γ. The learned potential PET-MAD searched for distortions from 34 shaken starts, in 2 orientations, and PBEsol relaxed its lowest minimum. Each functional relaxed the atoms and the lattice itself, and went on downhill wherever a vibration at Γ was unstable, alone or with a strain, whose stiffness was taken from the learned potential. So only distortions with this cell's period were tried. The film is a bulk cell with no surfaces, which can stretch and shear out of its plane. Its strain is counted from the stress-free cell's lattice in the same functional, made cubic at its own volume, and is positive in tension. Force constants are by central differences: along all 57 directions in PBEsol, and along the soft and polar ones (8 in r²SCAN+rVV10 and 9 in the LDA) in the others, with PBEsol's between the rest. Optical permittivities and Born charges are by perturbation theory, which VASP doesn't have for meta-GGAs. So each permittivity that is labelled r²SCAN+rVV10 has that functional's structure and forces, but PBEsol's optical part and Born charges on that structure. For fields of 1 MV/cm, the atoms are relaxed at fixed strain under the field's forces on their zero-field Born charges, with the symmetry that the field leaves. Gaps are on a finer mesh through Γ. A hybrid's is for the r²SCAN+rVV10 structure, as PBEsol's gap there plus the hybrid's change from it on a coarse mesh. The dielectric-dependent hybrid is PBE0 with its share of exact exchange set to 1 over PBEsol's mean optical permittivity there.", "definitions": "Permittivities are relative and at fixed strain, for one domain with classical ions at 0 K, and have no part from moving walls, hopping defects or carriers. a, b and c are the conventional axes of the ideal perovskite structure, as this cell deforms them. Where it shears them, values along a, b and c are along the three perpendicular directions that lie nearest to them. A mean is a third of the trace. A numerical range is for every force constant being 0.1 eV/Å² stiffer or softer, and a permittivity is given as over a value where a direction that carries a dipole is too flat to resolve. The permittivity between two fields is the change in electric displacement over the change in field, each applied to the relaxed cell. An axis's soft mode is the lowest transverse vibration that gives at least a tenth of the ions' permittivity along it, or else the one that gives most. Where several give about a tenth, a slight change in the forces can change which that is. Even with no strain, a film's plane can split equal vibrations, and so their share. A negative frequency is an imaginary one. A polar distortion is one that allows a polarisation which the ions on their ideal sites wouldn't, and may be only a dopant's off-centring. Shifts are from the nearest ideal sites, less the anions' mean shift. Their polarisation has no part from the electrons, and includes that of the atoms that move around a dopant or vacancy, which isn't ferroelectricity. Space groups hold within 0.012 Å, and coordinations are Hoppe's effective ones. A cell's framework is the bonds of the cations on Ti's sites, up to 1.3 times each one's mean length. The cell counts as its phase while it keeps most of the ideal framework's bonds, gains few others, and keeps roughly its shape, so it may be tilted, distorted, or rebuilt around a dopant.", "known_errors": ["Against measurements, where the first method is judged by marks that were set beforehand. In these checks alone, a cell with any polar distortion counts as having a 1/ε of 0, since none of the measured crystals is ferroelectric.", "1/ε of titanates and KTaO₃ at room temperature, in r²SCAN+rVV10, PBEsol and the LDA: 5 values are off by a mean 46%, 61% and 32%, or with signs −43%, −61% and −12% (mark 20%). That misses. Scored again afterwards, with each polar cell's own permittivity: 5 values are off by a mean 36%, 42% and 32%, or with signs −33%, −41% and −12%.", "1/ε of rutile, titanates and BaZrO₃ under 50 K, in r²SCAN+rVV10, PBEsol and the LDA: 6 values are off by a mean 32%, 49% and 31%, or with signs −27%, −49% and −2.7% (mark 20%). That misses.", "1/ε between undoped oxides or their axes, in r²SCAN+rVV10, PBEsol and the LDA: 20 changes are off by 23%, 24% and 26% of their mean size (mark 50%); the sign is right in 20, 20 and 20 of 20 (mark 80%). That passes. Scored again afterwards, with each polar cell's own permittivity: 20 changes are off by 24%, 26% and 26% of their mean size; the sign is right in 20, 19 and 20 of 20.", "Whether a crystal, alloy or strained film is ferroelectric when cold, in r²SCAN+rVV10, PBEsol and the LDA: it's right in 17, 15 and 17 of 19 (mark 80%). That passes.", "Anatase's soft mode under strain, with no measurement on strained rutile, in r²SCAN+rVV10, PBEsol and the LDA: 3 changes are off by 113%, 121% and 62% of their mean size (mark 50%); the sign is right in 3, 3 and 3 of 3 (mark 100%). That misses.", "SrTiO₃'s permittivity between ±1 MV/cm at room temperature, from a fit that is probably extrapolated, and which of two directions in rutile a field lowers more, in r²SCAN+rVV10, PBEsol and the LDA: 1 value is off by 39%, 54% and 17%, or with signs 39%, 54% and 17% (mark 30%); the sign is right in 1, 1 and 1 of 1 (mark 100%). That misses.", "Undoped oxides' soft modes at room temperature, in r²SCAN+rVV10, PBEsol and the LDA: 11 values are off by a mean 17%, 27% and 15%, or with signs −14%, −27% and −9% (mark 15%). That misses.", "Lattice constants from rutile to RuO₂, IrO₂ and SnO₂, in r²SCAN+rVV10, PBEsol and the LDA: 6 changes are off by 10%, 17% and 16% of their mean size (mark 20%); the sign is right in 6, 6 and 6 of 6 (mark 100%). That passes.", "Undoped oxides' lattice constants at room temperature, in r²SCAN+rVV10, PBEsol and the LDA: 12 values are off by a mean 0.2%, 0.3% and 1.2%, or with signs −0.2%, −0.3% and −1.2% (mark 0.5%). That passes.", "Undoped oxides' optical permittivity, which for the first method is PBEsol's on its structure, in r²SCAN+rVV10, PBEsol and the LDA: 7 values are off by a mean 15%, 16% and 15%, or with signs 15%, 16% and 15% (mark 10%). That misses.", "Undoped oxides' gaps, mostly optical ones, in HSE06, the dielectric-dependent hybrid, r²SCAN+rVV10, PBEsol and the LDA: 18 values are off by a mean 8%, 6%, 29%, 42% and 40%, or with signs −2.6%, 3.0%, −29%, −42% and −40% (mark 10%); 11 changes are off by 38%, 20%, 38%, 48% and 43% of their mean size (mark 50%); the sign is right in 10, 11, 10, 9 and 10 of 11 (mark 80%). That passes.", "Undoped CaTiO₃'s permittivity in r²SCAN+rVV10 is about 290 to 590 along its axes, against a measured 170 at room temperature (quoted by Železný and others).", "A ferroelectric cell's permittivity is that of one frozen domain. So a dopant or strain that makes it more polar can lower it here, and yet raise it at room temperature, by bringing the Curie point nearer. No such permittivity has a check against measurements.", "A finer k-mesh moved a soft mode's force constant by up to 0.1 eV/Å² in rutile, anatase and SrTiO₃, which is about 3% of a permittivity of 100, and 30% of one of 1,000. Equivalent axes can differ by as much. Four cases were repeated whole on finer meshes, which moved their gaps by under 1%.", "In the first 63 repeats in Quantum ESPRESSO, with other potentials, PBEsol's 1/ε differed by a median 3%. Soft crystals differed more: KTaO₃'s permittivity was about 330 here and 2,500 there, and BaO's 109 and 75.", "The learned potential slightly favours polar forms. Of the first 135 cells that were searched again from another seed, two ended lower, by 1 and 4 meV per formula unit. "], "doubts": ["Some of these results are doubtful; see the notes after them."], "static_permittivity_along_a_b_c": {"r²SCAN+rVV10": [530, 530, 77.8], "LDA": [225, 225, 65.5]}, "principal_static_permittivities": {"r²SCAN+rVV10": [77.8, 385, 680], "LDA": [65.5, 220, 231]}, "optical_permittivity_along_a_b_c": {"LDA": [6.28, 6.28, 6.31]}, "soft_mode_along_a_b_c_per_cm": {"r²SCAN+rVV10": [61, 61, 185], "LDA": [102, 102, 191]}, "its_share_of_the_ions'_permittivity": {"r²SCAN+rVV10": [0.63, 0.63, 0.54], "LDA": [0.46, 0.46, 0.33]}, "gap_eV": {"r²SCAN+rVV10": 2.86, "LDA": 2.41, "HSE06": 4.01, "dielectric-dependent hybrid": 3.92}, "dielectric-dependent_hybrid's_share_of_exact_exchange": 0.16, "space_group": {"r²SCAN+rVV10": "Pnma", "PBEsol": "Pnma", "LDA": "Pnma"}, "a_b_c_A": {"r²SCAN+rVV10": [3.811, 3.811, 3.733], "LDA": [3.773, 3.773, 3.692]}, "angles_deg": {"r²SCAN+rVV10": [90.0, 90.0, 87.7], "LDA": [90.0, 90.0, 87.6]}, "volume_per_formula_unit_A3": {"r²SCAN+rVV10": 54.16, "LDA": 52.5}, "mean_polar_shift_of_Ti_along_a_b_c_A": {"r²SCAN+rVV10": [0.0, 0.0, 0.0], "LDA": [0.0, 0.0, 0.0]}, "mean_angle_at_the_anions_that_join_octahedra_deg": {"r²SCAN+rVV10": 153.3, "LDA": 152.1}, "as_a_film": {"normal_along_a_b_c": [0.71, 0.71, 0.0], "mean_stress_in_the_plane_GPa": {"r²SCAN+rVV10": -6.1, "LDA": -5.6}, "energy_over_the_stress-free_cell_meV_per_formula_unit": {"r²SCAN+rVV10": 32.4, "LDA": 26.8}}, "what_explains_them_in_r²SCAN+rVV10": {"by_element": {"Ca": {"mean_bond_A": 2.432, "shortest_bond_A": 2.298, "coordination": 7.6, "largest_shift_A": 0.27}, "Ti": {"mean_bond_A": 1.944, "shortest_bond_A": 1.919, "coordination": 6.0, "largest_shift_A": 0.0}, "O": {"largest_shift_A": 0.45}}, "framework's_bonds": {"ideal": 24, "lost": 0, "new": 0}, "valence_edge": {"over_the_mean_potential_at_the_oxygen_cores_eV": 121.88, "elements'_shares": {"O": 0.96}}, "conduction_edge": {"over_the_mean_potential_at_the_oxygen_cores_eV": 124.74, "elements'_shares": {"Ti": 0.94}}}, "changes": {"from": "perovskite CaTiO₃, as a (110) film at 0% biaxial strain", "the gap, in eV": {"r²SCAN+rVV10": 0.06, "LDA": 0.03, "HSE06": 0.08, "dielectric-dependent hybrid": 0.09, "methods_agree_on_the_sign": "yes"}}, "r²SCAN+rVV10_structure": {"cell_A": [[3.888, 3.888, 0.0], [3.733, -3.733, 0.0], [0.0, 0.0, -7.465]], "fractional_positions": {"Ca": "0.9513 0.0110 0.5000; 0.0487 0.9890 0.0000; 0.4513 0.4890 0.5000; 0.5487 0.5110 0.0000", "Ti": "0.0000 0.5000 0.7500; 0.0000 0.5000 0.2500; 0.5000 0.0000 0.7500; 0.5000 0.0000 0.2500", "O": "0.0213 0.5819 0.5000; 0.9787 0.4181 0.0000; 0.2092 0.2075 0.7073; 0.5213 0.9181 0.5000; 0.2092 0.2075 0.2927; 0.4787 0.0819 0.0000; 0.2908 0.7075 0.7927; 0.2908 0.7075 0.2073; 0.7092 0.2925 0.7073; 0.7908 0.7925 0.7927; 0.7092 0.2925 0.2927; 0.7908 0.7925 0.2073"}}, "notes_on_the_results": {"doubts": ["In r²SCAN+rVV10 and PBEsol a vibration that carries a dipole is so soft that the static permittivity normal to the film is uncertain by more than 20%.", "The functionals differ more than twofold on the static permittivity normal to the film."]}, "run_times": ["a search with the learned potential PET-MAD, 2 runs (20 atoms): 72 to 93 s each on 16 vCPUs (AMD EPYC).", "PBEsol relaxation in VASP, 4 runs (20 atoms): 103 to 172 s each on 16 vCPUs (AMD EPYC, Intel Xeon).", "PBEsol forces on displaced atoms in VASP, 4 runs (20 atoms): 528 to 780 s each on 16 vCPUs (AMD EPYC).", "r²SCAN+rVV10 relaxation in VASP, 2 runs (20 atoms): 573 to 630 s each on 16 vCPUs (AMD EPYC).", "PBEsol permittivity and Born charges by perturbation theory in VASP, 3 runs (20 atoms): 523 to 872 s each on 16 vCPUs (AMD EPYC, Intel Xeon).", "r²SCAN+rVV10 forces on displaced atoms in VASP, 5 runs (20 atoms): 498 to 1,066 s each on 16 vCPUs (AMD EPYC, Intel Xeon).", "r²SCAN+rVV10 relaxation under constant forces in VASP, 2 runs (20 atoms): 690 to 1,325 s each on 16 vCPUs (AMD EPYC).", "r²SCAN+rVV10 levels on a fine mesh in VASP (20 atoms): 391 s on 16 vCPUs (AMD EPYC).", "PBEsol relaxation under constant forces in VASP (20 atoms): 280 s on 16 vCPUs (AMD EPYC).", "PBEsol levels on a fine mesh in VASP, 3 runs (20 atoms): 99 to 155 s each on 16 vCPUs (AMD EPYC, Intel Xeon).", "LDA relaxation in VASP, 2 runs (20 atoms): 120 to 141 s each on 16 vCPUs (AMD EPYC, Intel Xeon).", "LDA forces on displaced atoms in VASP, 4 runs (20 atoms): 109 to 623 s each on 16 vCPUs (AMD EPYC).", "LDA permittivity and Born charges by perturbation theory in VASP (20 atoms): 403 s on 16 vCPUs (Intel Xeon).", "LDA relaxation under constant forces in VASP (20 atoms): 194 s on 16 vCPUs (AMD EPYC).", "LDA levels on a fine mesh in VASP (20 atoms): 162 s on 16 vCPUs (AMD EPYC).", "HSE06 single point in VASP, 2 runs (20 atoms): 455 to 557 s each on 32 vCPUs (AMD EPYC).", "dielectric-dependent hybrid single point in VASP (20 atoms): 353 s on 32 vCPUs (AMD EPYC)."]}